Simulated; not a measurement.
{"formula": "Sr7Sb3O2", "space_group": "I4/mmm", "property": "electric field gradients and quadrupole couplings", "method": {"name": "r²SCAN+rVV10", "program": "dft", "known_error": "In our tests on 74 crystals, 83 quadrupole couplings of various elements lay typically 10% from the measured ones, and within 25% four times in five, though small ones can be far off."}, "notes": ["The gradients are for atoms at rest. Vzz is the tensor's principal value of largest size. A coupling is the size of eQVzz/h, for the isotope's tabulated quadrupole moment Q (Stone, IAEA, INDC(NDS)-0833, 2021). A site's number counts its element's sites in the structure's order.", "Spin–orbit coupling is left out, which can move the gradients at and beside Sb. In our tests it moved some heavy elements' by next to nothing, and Bi's in Bi₂Se₃ by over half."], "caution": "Some of these results are doubtful; see the notes after them.", "structure": {"cell": {"a": 5.004, "c": 27.47}, "sites": [["Sr", "2a", 0, 0, 0], ["Sr", "4e", 0, 0, 0.2004], ["Sr", "8g", 0, 0.5, 0.0945], ["Sb", "2b", 0, 0, 0.5], ["Sb", "4e", 0, 0, 0.3212], ["O", "4e", 0, 0, 0.0917]], "relaxed_in": "r²SCAN+rVV10", "starting_structure": "a calculated one from the Alexandria database"}, "values": {"sites": {"Sr1": {"Vzz_1e21_V_per_m2": -9.22, "asymmetry": 0.0, "isotope": "87Sr", "quadrupole_coupling_size_MHz": 68.0, "highest_NQR_line_MHz": 11.3}, "Sr2": {"Vzz_1e21_V_per_m2": -1.14, "asymmetry": 0.0, "isotope": "87Sr", "quadrupole_coupling_size_MHz": 8.39, "highest_NQR_line_MHz": 1.4}, "Sr3": {"Vzz_1e21_V_per_m2": -10.1, "asymmetry": 0.13, "isotope": "87Sr", "quadrupole_coupling_size_MHz": 74.4, "highest_NQR_line_MHz": 12.4}, "Sb1": {"Vzz_1e21_V_per_m2": 0.48, "asymmetry": 0.0, "Vzz_axis": "along c", "isotope": "121Sb", "quadrupole_coupling_size_MHz": 6.26, "highest_NQR_line_MHz": 1.88}, "Sb2": {"Vzz_1e21_V_per_m2": -3.94, "asymmetry": 0.0, "Vzz_axis": "along c (towards a neighbouring Sr)", "isotope": "121Sb", "quadrupole_coupling_size_MHz": 51.7, "highest_NQR_line_MHz": 15.5}, "O": {"Vzz_1e21_V_per_m2": 1.99, "asymmetry": 0.0, "isotope": "17O", "quadrupole_coupling_size_MHz": 1.23, "highest_NQR_line_MHz": 0.37}}}, "ground_state": {"method": "r²SCAN+rVV10", "program": "dft", "energy_above_hull_meV_per_atom": 53, "magnetic_order": "none"}, "notes_on_the_results": {"notes": ["By Löwdin's projections, Sb1's p orbital along the axis of Vzz holds 1.29 electrons, and the two across it 1.29 each on average; Sb2's p orbital along the axis of Vzz holds 1.35 electrons, and the two across it 1.33 each on average. These counts move charge from anions to cations, so they compare only between sites with like neighbours, and to about 0.03 electron. In our tests an imbalance of under 0.2 electron followed the gradient poorly.", "At Sr1, Sr2, Sr3 and O, a coarser mesh of k-points may change the gradient by up to a quarter, or by 0.04 × 10²¹ V/m² where it is small."]}, "run_times": {"this_property": ["r²SCAN+rVV10 single point with electric field gradients (12 atoms, 675 k-points): 15 s on 16 vCPUs (AMD EPYC).", "r²SCAN+rVV10 single point with electric field gradients (12 atoms, 256 k-points): 29 s on 4 vCPUs (AMD EPYC).", "r²SCAN+rVV10 single point (12 atoms, 256 k-points): 40 s on 4 vCPUs (AMD EPYC).", "Together these used 8.6 vCPU-minutes."]}}